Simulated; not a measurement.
{"formula": "RbK2Sn2Br7", "space_group": "Imm2", "property": "refractive index and optical absorption", "method": {"name": "r²SCAN+rVV10 by independent particles, moved to HSE06's gap, without excitons, local fields, phonons or spin–orbit coupling", "program": "dft", "known_error": "In our tests on 54 crystals with direct gaps over 1.2 eV, it missed the refractive index measured below the gap by 3% on average, while Abbe numbers were about a quarter too high, and absorption near the edge was often only half the measured."}, "notes": ["The onsets share the error of HSE06's gap. In our tests on 31 oxides and halides of Zn, Cd, Ga, In, Ge, Sn or Sb, HSE06's gap was nearly always narrower than the measured one, by 0.55 eV on average.", "If this is a halide perovskite, its gap with the coupling is far too narrow: in our tests by 0.5 eV with germanium, and in static cubic cells by 1.1 to 2.1 with tin and 1.5 with lead.", "Coordinates of k are in the reciprocal axes of the conventional cell.", "The remaining notes are on the crystal's structure and ground state.", "The gap of a halide in r²SCAN+rVV10 is typically 25 to 35% too narrow, by our tests.", "With spin–orbit coupling a gap in r²SCAN+rVV10 is usually too narrow, so it needn't be nearer the real one than the gap without."], "caution": "Some of these results are doubtful; see the notes after them.", "values": {"refractive_index_at_long_wavelengths": 2.04, "electronic_permittivity": 4.16, "refractive_index_at_589_nm": 2.3, "refractive_index_at_589_nm_by_polarisation": {"along a": 2.67, "along b": 2.16, "along c": 2.02}, "birefringence_at_long_wavelengths": 0.257, "birefringence_at_589_nm": 0.642, "abbe_number": null, "onset_of_direct_absorption_at_1_per_μm_eV": 2.31, "onset_above_band_gap_eV": 0.0, "onset_of_direct_absorption_at_10_per_μm_eV": 2.63, "direct_absorption_at_589_nm_per_μm": 0, "efficiency_of_an_ideal_solar_cell_0.5_μm_thick_by_direct_absorption_percent": 16.2}, "structure": {"cell": {"a": 6.058, "b": 22.959, "c": 6.344}, "sites": [["Rb", "2a", 0, 0, 0], ["K", "4d", 0, 0.2617, 0.5056], ["Sn", "4d", 0, 0.3806, 0.9514], ["Br", "2b", 0, 0.5, 0.8402], ["Br", "4d", 0, 0.1144, 0.4485], ["Br", "4d", 0, 0.2496, 1.0097], ["Br", "4d", 0, 0.4017, 0.3644]], "relaxed_in": "r²SCAN+rVV10", "starting_structure": "a calculated one from the Alexandria database"}, "ground_state": {"method": "r²SCAN+rVV10", "program": "dft", "energy_above_hull_meV_per_atom": 66, "magnetic_order": "none"}, "notes_on_the_results": {"notes": ["Every transition is moved up by 0.35 eV, which makes the least direct gap 2.31 eV, as in HSE06. That is also its band gap.", "The transition across r²SCAN+rVV10's least direct gap, at the zone-boundary point k = (0.5, 0.5, 0.5), is allowed: its Kane energy 2|p|²/m is 3.75 eV, as a mean over polarisations (11 along a, 0.09 along b and 0.00 along c).", "Some polarisation reaches 1 per μm at 2.31 eV, and at 3.10 eV all of them do, a spread of 0.79 eV. By axis, it is first reached at 2.31 eV along a, 3.10 eV along b and 2.72 eV along c.", "Up to 9 eV, the mean ε₂, smoothed by 0.1 eV, has peaks of 2.1 at 2.7 eV, 3.7 at 3.7 eV, 4.1 at 4.5 eV and 3.0 at 5.6 eV.", "The mean index rises by 0.1740 from 656 to 486 nm, for an Abbe number of 7.5, which doesn't count, since the crystal absorbs at or near those wavelengths.", "Sunlight (AM1.5G) offers 8.8 mA/cm² above the band gap of 2.31 eV, of which a film 500 nm thick on a mirror, with no reflection at its front, absorbs 8.8. With only the radiative loss of a perfect absorber with that gap, a film's efficiency would be 16.2%.", "Spin–orbit coupling, which is left out, narrows the least direct gap by 0.11 eV, and may move the onsets by as much.", "The remaining notes are on the crystal's structure and ground state.", "The crystal's relaxation moved far from the starting structure."]}, "run_times": {"this_property": ["HSE06 single point with band energies (12 atoms, 25 k-points, bands at 3 k-points): 46 s on 16 vCPUs (Intel Xeon).", "r²SCAN+rVV10 single point with independent-particle optics (12 atoms, 48 k-points, 24-point k-mesh for the optics, 127 bands, k·p interpolation between the k-points): 1.7 min on 4 vCPUs (Intel Xeon).", "r²SCAN+rVV10 single point with independent-particle optics (12 atoms, 48 k-points, 1 k-point for the optics, 26 empty bands): 84 s on 4 vCPUs (Intel Xeon).", "Together these used 25 vCPU-minutes."]}}